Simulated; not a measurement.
{"series": "Guests in place of Al at the Σ7 (321)[-111] symmetric tilt boundary of RuAl (CsCl type)", "what_changes": "the guest", "about": "These values are gathered from the members' own records, and the series may have further members that aren't given here. A pair of members is compared in the methods that have both. The methods disagree on it if two put it in opposite orders, each by more than any stated margin, and it's otherwise too close to tell if one is within that margin. Signs are counted likewise. A percentage is null where the mean size is within the margin. Agreement between methods doesn't show that they're right.", "quantities": [{"quantity": "segregation energy, in eV: the guest's lowest form at the boundary less its lowest in the bulk, so negative where it's bound", "methods_and_checks": [{"for": ["Si in place of Al", "P in place of Al", "S in place of Al", "Cl in place of Al", "Ti in place of Al", "Ni in place of Al", "Cu in place of Al", "Ru in place of Al", "W in place of Al"], "about": "r²SCAN relaxations, from a learned potential's search, with the other methods as single points on those structures, scaled to their own lattices. They're at 0 K, with one guest in a small periodic cell. A guest is kept to its named sort of site, in the bulk too, though it may prefer another. In our tests on 6 cases in conducting compounds, twice the area moved the lowest segregation energy by 0.03 eV on average (3% of the mean size, and at most 0.05 eV), and the change in the work of separation by 0.02 eV on average (2% of the mean size, and at most 0.03 eV). Harder searches on other potentials found a form over 0.05 eV lower, in the bulk or at the boundary, in 1 of 20 random cases, and on the faces in 1 of 20. The wider cells were of NiAl, RuAl and TiN, the searches were in those, ZrN and TaN, and neither had a silicide or an antisite. Too few measurements could be compared to pass or fail our segregation energies in conducting compounds. Against the only one, a loosely measured free energy in NiAl, r²SCAN bound the guest too strongly, by 438% of the measured size."}, {"for": ["Mn in place of Al", "Co in place of Al"], "about": "r²SCAN relaxations, from a learned potential's search, with the other methods as single points on those structures, scaled to their own lattices. They're at 0 K, with one guest in a small periodic cell. A guest is kept to its named sort of site, in the bulk too, though it may prefer another. In our tests on 6 cases in conducting compounds, twice the area moved the lowest segregation energy by 0.03 eV on average (3% of the mean size, and at most 0.05 eV), and the change in the work of separation by 0.02 eV on average (2% of the mean size, and at most 0.03 eV). Harder searches on other potentials found a form over 0.05 eV lower, in the bulk or at the boundary, in 1 of 20 random cases, and on the faces in 1 of 20. The wider cells were of NiAl, RuAl and TiN, the searches were in those, ZrN and TaN, and neither had a silicide or an antisite. Too few measurements could be compared to pass or fail our segregation energies in conducting compounds. Against the only one, a loosely measured free energy in NiAl, r²SCAN bound the guest too strongly, by 438% of the measured size."}], "members": [{"member": "Si in place of Al", "r²SCAN": -0.24, "RPBE": -0.25}, {"member": "P in place of Al", "r²SCAN": -0.58, "PBEsol": -0.54, "RPBE": -0.57}, {"member": "S in place of Al", "r²SCAN": -0.9, "PBEsol": -0.9, "RPBE": -0.92}, {"member": "Cl in place of Al", "r²SCAN": -1.09, "PBEsol": -0.91, "RPBE": -1.06}, {"member": "Ti in place of Al", "r²SCAN": 0.03, "PBEsol": 0.05, "RPBE": 0.04}, {"member": "Mn in place of Al", "r²SCAN": -0.04, "PBEsol": 0.0}, {"member": "Co in place of Al", "r²SCAN": -0.22, "PBEsol": -0.56, "RPBE": -0.44}, {"member": "Ni in place of Al", "r²SCAN": -0.27, "PBEsol": -0.32, "RPBE": -0.29}, {"member": "Cu in place of Al", "r²SCAN": -0.42, "PBEsol": -0.41, "RPBE": -0.41}, {"member": "Ru in place of Al", "r²SCAN": -0.3, "PBEsol": -0.67, "RPBE": -0.52}, {"member": "W in place of Al", "r²SCAN": 0.19, "RPBE": 0.19}]}, {"quantity": "change in the ideal work of separation, in eV for each guest, when the boundary is parted into two free faces, with the guest in its lowest form on or just under either face", "methods_and_checks": [{"for": ["Si in place of Al", "P in place of Al", "S in place of Al", "Cl in place of Al", "Ti in place of Al", "Cu in place of Al", "Ru in place of Al", "W in place of Al"], "about": "r²SCAN relaxations, from a learned potential's search, with the other methods as single points on those structures, scaled to their own lattices. They're at 0 K, with one guest in a small periodic cell. A guest is kept to its named sort of site, in the bulk too, though it may prefer another. In our tests on 6 cases in conducting compounds, twice the area moved the lowest segregation energy by 0.03 eV on average (3% of the mean size, and at most 0.05 eV), and the change in the work of separation by 0.02 eV on average (2% of the mean size, and at most 0.03 eV). Harder searches on other potentials found a form over 0.05 eV lower, in the bulk or at the boundary, in 1 of 20 random cases, and on the faces in 1 of 20. The wider cells were of NiAl, RuAl and TiN, the searches were in those, ZrN and TaN, and neither had a silicide or an antisite. Too few measurements could be compared to pass or fail our changes to cohesion in conducting compounds. r²SCAN had the right sign for 0 of 2 guests that mechanical tests find to strengthen NiAl's boundaries, or for 2 of 2 with the guest left where the cut finds it. No other compound was checked."}, {"for": ["Mn in place of Al", "Co in place of Al"], "about": "r²SCAN relaxations, from a learned potential's search, with the other methods as single points on those structures, scaled to their own lattices. They're at 0 K, with one guest in a small periodic cell. A guest is kept to its named sort of site, in the bulk too, though it may prefer another. In our tests on 6 cases in conducting compounds, twice the area moved the lowest segregation energy by 0.03 eV on average (3% of the mean size, and at most 0.05 eV), and the change in the work of separation by 0.02 eV on average (2% of the mean size, and at most 0.03 eV). Harder searches on other potentials found a form over 0.05 eV lower, in the bulk or at the boundary, in 1 of 20 random cases, and on the faces in 1 of 20. The wider cells were of NiAl, RuAl and TiN, the searches were in those, ZrN and TaN, and neither had a silicide or an antisite. Too few measurements could be compared to pass or fail our changes to cohesion in conducting compounds. r²SCAN had the right sign for 0 of 2 guests that mechanical tests find to strengthen NiAl's boundaries, or for 2 of 2 with the guest left where the cut finds it. No other compound was checked."}], "members": [{"member": "Si in place of Al", "note": "In r²SCAN, on the faces, the cell without the guest is magnetic, which may be an artefact.", "r²SCAN": 0.17, "PBEsol": 0.25, "RPBE": 0.12}, {"member": "P in place of Al", "note": "In r²SCAN, on the faces, the cell without the guest is magnetic, which may be an artefact.", "r²SCAN": -0.28, "PBEsol": -0.12, "RPBE": -0.31}, {"member": "S in place of Al", "note": "In r²SCAN, on the faces, the cell without the guest is magnetic, which may be an artefact.", "r²SCAN": -1.13, "PBEsol": -0.84, "RPBE": -1.08}, {"member": "Cl in place of Al", "note": "In r²SCAN, on the faces, the cell without the guest is magnetic, which may be an artefact.", "r²SCAN": -3.74, "PBEsol": -3.11, "RPBE": -3.59}, {"member": "Ti in place of Al", "note": "In r²SCAN, on the faces, the cell without the guest is magnetic, which may be an artefact.", "r²SCAN": -0.05, "PBEsol": -0.09, "RPBE": -0.08}, {"member": "Mn in place of Al", "note": "In r²SCAN, on the faces, the cell without the guest is magnetic, which may be an artefact.", "r²SCAN": 0.08}, {"member": "Co in place of Al", "note": "In r²SCAN, on the faces, the cell without the guest is magnetic, which may be an artefact.", "r²SCAN": 0.15, "PBEsol": 0.49, "RPBE": 0.24}, {"member": "Cu in place of Al", "note": "In r²SCAN, on the faces, the cell without the guest is magnetic, which may be an artefact.", "PBEsol": -0.05, "RPBE": -0.22}, {"member": "Ru in place of Al", "note": "In r²SCAN, on the faces, the cell without the guest is magnetic, which may be an artefact.", "r²SCAN": 0.17, "PBEsol": 0.35, "RPBE": 0.28}, {"member": "W in place of Al", "note": "In r²SCAN, on the faces, the cell without the guest is magnetic, which may be an artefact.", "r²SCAN": -0.14, "PBEsol": -0.19, "RPBE": -0.18}]}]}